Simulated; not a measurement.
{"formula": "LiTlSrBr4", "space_group": "P2_1/m", "property": "relaxed structure and formation energy", "method": {"name": "r²SCAN+rVV10", "program": "our DFT code"}, "notes": ["A learned potential took the relaxation's first steps, and DFT finished it. No distortion of lower symmetry was looked for, except any that an order of spins or orbitals brings, so the crystal may be unstable against one.", "The values with spin–orbit coupling rest on a further run, with no atom moved. All the others leave it out. In our tests on six compounds, our DFT code and VASP differed by 0.01 eV per atom on average in the coupling's effect on the formation energy.", "The hull is built from a list of measured and predicted phases of these elements, in the same method. Most of those were relaxed by a learned potential and then loosely by DFT, which in a few left the potential's cell as it was.", "Without spin–orbit coupling, which lowers free atoms of Tl, Pb, Bi and Po, the cohesive energy is too high.", "A label such as Br1 counts that element's sites, in the structure's order.", "The formation energy is relative to bcc Li, hcp Tl, fcc Sr (ferromagnetic in r²SCAN+rVV10, unlike the real metal; the moments lower that metal by about 8 meV per Sr atom) and solid Br₂.", "Our list of phases has no other structure of this formula, so none was compared.", "Without spin–orbit coupling, the gap in r²SCAN+rVV10 of a halide of Tl or Pb is typically about 10% too narrow.", "With spin–orbit coupling a gap in r²SCAN+rVV10 is usually too narrow, so it needn't be nearer the real one than the gap without."], "structure": {"cell": {"a": 7.087, "b": 7.166, "c": 8.918, "beta": 108.9}, "sites": [["Li", "2e", 0.2226, 0.25, 0.3033], ["Tl", "2e", 0.7454, 0.25, 0.9395], ["Sr", "2e", 0.7703, 0.25, 0.4429], ["Br", "2e", 0.4249, 0.25, 0.1281], ["Br", "2e", 0.4328, 0.25, 0.5858], ["Br", "4f", 0.0158, 0.0066, 0.7296]], "relaxed_in": "r²SCAN+rVV10", "before_relaxation": {"source": "a calculated one from the Alexandria database", "space_group": "P2_1/m", "cell": {"a": 7.307, "b": 7.426, "c": 9.109, "beta": 108.14}, "sites": [["Li", "2e", 0.2336, 0.25, 0.3121], ["Tl", "2e", 0.7348, 0.25, 0.9378], ["Sr", "2e", 0.7795, 0.25, 0.4457], ["Br", "2e", 0.4417, 0.25, 0.142], ["Br", "2e", 0.4485, 0.25, 0.5867], ["Br", "4f", 0.0045, 0.002, 0.7223]]}}, "values": {"formation_energy_eV_per_atom": -1.77, "energy_above_hull_meV_per_atom": 48, "cohesive_energy_eV_per_atom": 3.46, "band_gap_eV": 4.39, "gap_is_direct": false, "least_direct_gap_eV": 4.69, "density_g_per_cm3": 4.79, "volume_Å3_per_atom": 30.61, "magnetic_order": "none", "formation_energy_with_spin_orbit_eV_per_atom": -1.741, "band_gap_with_spin_orbit_eV": 3.96, "least_direct_gap_with_spin_orbit_eV": 4.25, "dimensions_of_bonding": 3, "is_polar": false, "nearest_neighbours_Å": {"Li–Br": 2.44, "Sr–Br": 3.05, "Tl–Br": 3.21}, "neighbours": {"Li": "4 Br (1 at 2.44, 2 at 2.45 and 1 at 2.48 Å) [LiBr₄ tetrahedron, angles 97 to 117°]", "Tl": "8 Br at 3.21 to 3.77 Å", "Sr": "8 Br (6 at 3.05 to 3.12 and 2 at 3.84 Å) and 2 Li at 3.67 and 3.80 Å [1 more Br at 4.45 Å]", "Br1": "1 Li at 2.44 Å, 1 Sr at 3.07 Å and 3 Tl (1 at 3.23 and 2 at 3.77 Å)", "Br2": "1 Li at 2.48 Å, 3 Sr (1 at 3.05 and 2 at 3.84 Å) and 1 Tl at 3.21 Å", "Br3": "1 Li at 2.45 Å, 2 Sr at 3.09 and 3.12 Å and 2 Tl at 3.42 and 3.54 Å"}, "shortest_distances_of_other_pairs_Å": {"Li–Tl": 3.85}, "lowest_mixture_of_other_formulas": [{"formula": "TlSr2Br5", "space_group": "P2_1/c", "share_of_atoms": 0.571, "formation_energy_eV_per_atom": -2.073, "structure_is_from": "the Materials Project"}, {"formula": "LiBr", "space_group": "Fm-3m", "share_of_atoms": 0.286, "formation_energy_eV_per_atom": -1.736, "structure_is_from": "the Materials Project"}, {"formula": "TlBr", "space_group": "Pm-3m", "share_of_atoms": 0.143, "formation_energy_eV_per_atom": -0.954, "structure_is_from": "the Materials Project"}], "energy_above_that_mixture_meV_per_atom": 48}, "notes_on_the_results": {"notes": ["Through its 4 Br, Li shares edges with 3 Tl and 4 Sr, and corners with 2 Tl. Through its 8 Br, Tl shares faces with 2 Sr, edges with 3 Li, 4 Tl and 2 Sr, and corners with 2 Li, 2 Tl and 4 Sr. Through its 8 Br, Sr shares faces with 2 Tl, edges with 4 Li, 2 Tl and 4 Sr, and corners with 4 Tl and 2 Sr.", "No moments survive from a start with parallel spins.", "The band gap is indirect, from a point near k = (0.01, 0.27, 0.49) to a point near k = (0.5, 0.37, 0). The least direct gap lies at a point near k = (0.5, 0.37, 0). Here k is in the reciprocal axes of the conventional cell."], "on_the_method": {"known_error": "On compounds with a large volume per atom in our tests, it missed measured formation enthalpies by 0.06 eV per atom and volumes by 1.7% on average. Its competing phases and elements may have used any of our builds. Put on one zero, their energies agreed within 0.13 meV per atom in nine of ten, but about one magnetic run in fifty ended in another state."}}, "run_times": {"relaxation_and_ground_state": ["The learned potential PET-MAD, first guess at the structure, which DFT may not use (14 atoms): 10 s on 4 vCPUs (AMD EPYC).", "Our DFT code, r²SCAN+rVV10 single point, 2 runs (14 atoms): 13 s (16 k-points) and 31 s (24 k-points, spin-polarised) on 4 vCPUs (Intel Xeon).", "Our DFT code, r²SCAN+rVV10 relaxation, 2 runs (14 atoms): 14 s (24 k-points, 7 steps) and 14 s (96 k-points, 2 steps) on 16 vCPUs (Intel Xeon).", "Our DFT code, r²SCAN+rVV10 single point with band energies, 2 runs (14 atoms, 24 k-points): 7 s (bands at 48 k-points) and 11 s (bands at 74 k-points) on 16 vCPUs (Intel Xeon).", "Our DFT code, r²SCAN+rVV10 single point with band energies (14 atoms, 24 k-points, bands at 15 k-points): 24 s on 4 vCPUs (Intel Xeon).", "Our DFT code, r²SCAN+rVV10+SOC single point with band energies, 2 runs (14 atoms, 16 k-points): 18 s (bands at 14 k-points) and 24 s (with a search for the band edges over many further k-points) on 16 vCPUs (Intel Xeon).", "Together these used 29 vCPU-minutes."]}}